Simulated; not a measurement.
{"formula": "BaSi(AsO4)2", "space_group": "C2/m", "property": "relaxed structure and formation energy", "method": {"name": "r²SCAN", "program": "dft", "known_error": "On oxides and halides in our tests, it missed measured formation enthalpies by 0.07 eV per atom and volumes by 1% on average. Its competing phases and elements may have used any of our builds. Put on one zero, their energies agreed within 0.13 meV per atom in nine of ten, but about one magnetic run in fifty ended in another state."}, "notes": ["A learned potential took the relaxation's first steps, and DFT finished it. No distortion of lower symmetry was looked for, except any that an order of spins or orbitals brings, so the crystal may be unstable against one.", "The hull is built from a list of measured and predicted phases of these elements, in the same method. Most of those were relaxed by a learned potential and then loosely by DFT, which in a few left the potential's cell as it was.", "A label such as O1 counts that element's sites, in the structure's order.", "Our list of phases has no other structure of this formula, so none was compared.", "The gap in r²SCAN is typically 20 to 30% too narrow, by our tests."], "values": {"formation_energy_eV_per_atom": -2.15, "energy_above_hull_meV_per_atom": 42, "cohesive_energy_eV_per_atom": 5.08, "band_gap_eV": 4.38, "gap_is_direct": false, "least_direct_gap_eV": 4.51, "density_g_per_cm3": 4.58, "volume_Å3_per_atom": 13.39, "magnetic_order": "none", "dimensions_of_bonding": 3, "is_polar": false, "nearest_neighbours_Å": {"As–O": 1.66, "Si–O": 1.74, "Ba–O": 2.75}, "neighbours": {"Ba": "10 O (2 at 2.75, 4 at 2.85 and 4 at 3.06 Å)", "Si": "6 O (2 at 1.74 and 4 at 1.80 Å) [SiO₆ octahedron, angles 87 to 93°]", "As": "4 O (1 at 1.66, 1 at 1.67 and 2 at 1.71 Å) [AsO₄ tetrahedron, angles 106 to 120°]", "O1": "1 As at 1.67 Å and 1 Si at 1.74 Å (As–O–Si 138°)", "O2": "1 As at 1.66 Å and 3 Ba (1 at 2.75 and 2 at 3.06 Å)", "O3": "1 As at 1.71 Å, 1 Si at 1.80 Å (As–O–Si 132°) and 1 Ba at 2.85 Å"}, "shortest_distances_of_other_pairs_Å": {"Ba–Si": 3.87}, "lowest_mixture_of_other_formulas": [{"formula": "BaAs2O6", "space_group": "P6_3/mcm", "share_of_atoms": 0.75, "formation_energy_eV_per_atom": -1.915, "structure_is_by_analogy": true}, {"formula": "SiO2", "space_group": "P3_221", "share_of_atoms": 0.25, "formation_energy_eV_per_atom": -3.021, "structure_is_from": "the Materials Project"}], "energy_above_that_mixture_meV_per_atom": 42}, "structure": {"cell": {"a": 8.02, "b": 5.197, "c": 7.739, "beta": 94.76}, "sites": [["Ba", "2a", 0, 0, 0], ["Si", "2c", 0, 0, 0.5], ["As", "4i", 0.3687, 0, 0.6878], ["O", "4i", 0.2176, 0, 0.5252], ["O", "4i", 0.3178, 0, 0.8915], ["O", "8j", -0.0062, 0.2377, 0.668]], "relaxed_in": "r²SCAN", "before_relaxation": {"source": "a calculated one from the Open Quantum Materials Database", "space_group": "C2/m", "cell": {"a": 7.928, "b": 5.192, "c": 7.647, "beta": 95.44}, "sites": [["Ba", "2a", 0, 0, 0], ["Si", "2c", 0, 0, 0.5], ["As", "4i", 0.3716, 0, 0.6908], ["O", "4i", 0.2212, 0, 0.5168], ["O", "4i", 0.3203, 0, 0.9], ["O", "8j", 0.0025, 0.2365, 0.6726]]}}, "notes_on_the_results": {"notes": ["Through its 10 O, Ba shares edges with 6 Ba, 2 Si and 4 As, and corners with 2 As. Through its 6 O, Si shares edges with 2 Ba, and corners with 6 As. Through its 4 O, As shares edges with 2 Ba, and corners with 1 Ba and 3 Si.", "The formation energy is relative to bcc Ba, diamond Si, black As (not its usual form) and O₂ molecules.", "No moments survive from a start with parallel spins.", "The band gap is indirect, from the zone-boundary point k = (1, 0, 0) to Γ. The least direct gap lies at Γ. Here k is in the reciprocal axes of the conventional cell."]}, "run_times": {"relaxation_and_ground_state": ["The learned potential PET-MAD, first guess at the structure, which DFT may not use (12 atoms): 11 s on 4 vCPUs (Intel Xeon).", "r²SCAN single point, 2 runs (12 atoms): 15 s (256 k-points) and 16 s (64 k-points, spin-polarised) on 4 vCPUs (AMD EPYC).", "r²SCAN relaxation (12 atoms, 64 k-points, 5 steps): 14 s on 4 vCPUs (AMD EPYC).", "r²SCAN single point with band energies (12 atoms, 64 k-points, bands at 125 k-points): 9 s on 16 vCPUs (AMD EPYC).", "r²SCAN single point with band energies (12 atoms, 64 k-points, bands at 20 k-points): 9 s on 4 vCPUs (AMD EPYC).", "Together these used 6.7 vCPU-minutes."]}}